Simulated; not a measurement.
{"material": "amorphous Al₂Si₂O₇ on InGaAs₂", "family": "amorphous insulators on silicon, germanium and other cubic channels", "design": {"channel": "InGaAs2", "host": "Si", "guest": "Al", "share": 0.5, "nitrogen": 0}, "what": "one periodic stack of amorphous Al₂Si₂O₇ and InGaAs₂(001), with two interfaces", "formula": "Al30Ga24In24As40O117Si30", "method": "A stack is periodic, with two abrupt interfaces on InGaAs₂(001), and has no native oxide, interlayer, hydrogen or fixed charge. Both of the channel's faces end in Ga and In. The insulator has just enough extra anions to take the electrons of the faces' cut bonds. The channel is an unstrained, ordered cell of eight atoms, and not a random alloy. The insulator was melted and quenched between the faces by the learned potential PET-MAD, with every mass set to 25 u, under restraints that keep the channel whole, its back bonds free of anions, the anions apart and the film unpolarised. Then r²SCAN relaxed it for up to about eight steps at one k-point, with the channel's inner planes held, and lined up the two sides by the potentials at their atoms. The insulator's edges are medians over 6 cells of the glass alone, which PET-MAD quenched and r²SCAN relaxed. They are from PBE0 with 1/ε∞ of exact exchange, in one snapshot of PET-MAD's zero-point and 300 K vibrations. The channel's edges are HSE06's at r²SCAN's lattice, with the valence edge raised as spin–orbit coupling raises r²SCAN's. The code is our DFT code, but for the channel's lattice and spin–orbit shift and the glass's ε∞, which are VASP's.", "check_against_measurements": {"summary": "This method failed its check, against internal photoemission from one group on 12 channels and photoemission from seven groups on silicon. Between channels, a change in the insulator's conduction edge over the channel's valence edge was 0.68 eV off (root mean square), where 0.5 was allowed and predicting no change gives 0.70. A change of insulator was 0.69 eV off for electrons, against 0.64, and 0.87 for holes, against 0.92. Without silica, both were about twice as far off as predicting no change. Against internal photoemission, the conduction edges of insulators other than silica lay 0.5 eV too low on silicon, on average, and 0.5 eV too high on germanium. Barriers for holes were 0.7 eV too high on average, and Al₂O₃'s and HfO₂'s on silicon 0.9 to 2.3 eV too high. Nine of the alloy channels weren't compared, SiGe among them. The channel's gap, which the barrier for electrons subtracts, is unchecked, as are the density, the permittivity and the bonds.", "properties": {}}, "caveats": ["The potential feels no long-range field, and it sets where the ions near the interface end up, and so the interface's dipole. Melting eight pairs again in r²SCAN moved their mean barriers by up to 0.7 eV, and the standard errors leave that out.", "A stack has a gap if r²SCAN gives it over 0.3 eV at its one k-point. The others are averaged in, and the mean is unsound if they are the majority.", "By our own rule, a cell is partly crystallised if its cations' strongest Bragg peak is over half a perfect crystal's. Glassy ones have 0.15 to 0.4 of it, and some lie between.", "The hybrid's gaps of these glasses can miss those of real films by about 2 eV either way. Silica's is 9.9 eV against a measured 8.9 (Afanas'ev and Stesmans, 2000)."], "against_photoemission": "This very pair wasn't compared. In the check's Al₂O₃ on InGaAs₂, the insulator's conduction edge over the channel's valence edge is 0.27 eV below one group's measured value, and the barrier for holes is 1.33 eV above what follows from that group's gap of the insulator. This design may miss by another amount.", "this_stack": {"electron_barrier_ev": 3.849, "hole_barrier_ev": 4.184, "r2scan_gap_at_one_k_point_ev": 1.373}, "mean_of_all_stacks": {"electron_barrier_ev": 4.324, "hole_barrier_ev": 3.711, "percent_with_a_gap": 100.0}, "partly_crystallised": false, "strongest_bragg_peak_of_the_cations": 0.136, "mean_atom_of_the_channel_faces": {"bonds_to_insulator_anions": 2.312, "bonds_to_insulator_cations": 0.312, "bonds_along_the_face": 0.0, "share_with_under_four_bonds": 0.0}, "largest_force_left_ev_angstrom": 0.131, "quench_ps": 13.8, "structure_from_learned_potential": {"lattice_angstrom": [[11.782, 0.0, 0.0], [0.0, 11.782, 0.0], [0.0, 0.0, 33.535]], "sites_fractional": [["Ga", 0.0247, 0.0304, 0.4534], ["In", 0.2614, 0.246, 0.4321], ["Ga", 0.9996, 0.4803, 0.459], ["In", 0.2785, 0.78, 0.4364], ["Ga", 0.5031, 0.9747, 0.4332], ["In", 0.7867, 0.2927, 0.4455], ["Ga", 0.524, 0.5222, 0.4307], ["In", 0.7526, 0.7243, 0.4261], ["As", 0.1159, 0.3831, 0.3985], ["As", 0.4003, 0.1196, 0.3938], ["As", 0.113, 0.8836, 0.3986], ["As", 0.3907, 0.6358, 0.3914], ["As", 0.6266, 0.3731, 0.3963], ["As", 0.8943, 0.1337, 0.4016], ["As", 0.6251, 0.8698, 0.3884], ["As", 0.9114, 0.6109, 0.396], ["Ga", 0.0049, 0.2546, 0.3533], ["In", 0.2494, 0.9978, 0.3518], ["Ga", 0.0068, 0.7517, 0.3526], ["In", 0.2487, 0.5027, 0.3521], ["Ga", 0.5082, 0.2525, 0.3509], ["In", 0.7612, 0.0133, 0.3522], ["Ga", 0.5022, 0.7543, 0.3472], ["In", 0.7586, 0.5046, 0.3518], ["As", 0.1151, 0.125, 0.3074], ["As", 0.385, 0.375, 0.3074], ["As", 0.1151, 0.625, 0.3074], ["As", 0.385, 0.875, 0.3074], ["As", 0.6151, 0.125, 0.3074], ["As", 0.885, 0.375, 0.3074], ["As", 0.6151, 0.625, 0.3074], ["As", 0.885, 0.875, 0.3074], ["Ga", 0.0, 0.0, 0.2635], ["In", 0.25, 0.25, 0.2635], ["Ga", 0.0, 0.5, 0.2635], ["In", 0.25, 0.75, 0.2635], ["Ga", 0.5, 0.0, 0.2635], ["In", 0.75, 0.25, 0.2635], ["Ga", 0.5, 0.5, 0.2635], ["In", 0.75, 0.75, 0.2635], ["As", 0.1151, 0.375, 0.2196], ["As", 0.385, 0.125, 0.2196], ["As", 0.1151, 0.875, 0.2196], ["As", 0.385, 0.625, 0.2196], ["As", 0.6151, 0.375, 0.2196], ["As", 0.885, 0.125, 0.2196], ["As", 0.6151, 0.875, 0.2196], ["As", 0.885, 0.625, 0.2196], ["Ga", 0.0, 0.25, 0.1757], ["In", 0.25, 0.0, 0.1757], ["Ga", 0.0, 0.75, 0.1757], ["In", 0.25, 0.5, 0.1757], ["Ga", 0.5, 0.25, 0.1757], ["In", 0.75, 0.0, 0.1757], ["Ga", 0.5, 0.75, 0.1757], ["In", 0.75, 0.5, 0.1757], ["As", 0.1151, 0.125, 0.1317], ["As", 0.385, 0.375, 0.1317], ["As", 0.1151, 0.625, 0.1317], ["As", 0.385, 0.875, 0.1317], ["As", 0.6151, 0.125, 0.1317], ["As", 0.885, 0.375, 0.1317], ["As", 0.6151, 0.625, 0.1317], ["As", 0.885, 0.875, 0.1317], ["Ga", 0.9972, 0.9991, 0.0905], ["In", 0.2363, 0.2667, 0.0882], ["Ga", 0.9915, 0.5098, 0.0893], ["In", 0.2427, 0.7561, 0.0879], ["Ga", 0.4984, 0.0079, 0.0887], ["In", 0.7397, 0.2616, 0.0876], ["Ga", 0.4959, 0.5064, 0.0885], ["In", 0.7461, 0.7551, 0.0858], ["As", 0.0821, 0.3768, 0.0468], ["As", 0.391, 0.1489, 0.0467], ["As", 0.094, 0.8702, 0.0426], ["As", 0.3877, 0.6414, 0.0439], ["As", 0.6131, 0.3963, 0.0424], ["As", 0.8737, 0.1179, 0.0521], ["As", 0.6168, 0.8936, 0.044], ["As", 0.8792, 0.6332, 0.0384], ["Ga", 0.9569, 0.224, 0.9988], ["In", 0.2429, 0.0109, 0.0203], ["Ga", 0.9661, 0.7669, 0.9894], ["In", 0.2336, 0.5074, 0.0189], ["Ga", 0.5219, 0.2543, 0.9992], ["In", 0.7483, 0.0216, 0.9971], ["Ga", 0.493, 0.7857, 0.0012], ["In", 0.7619, 0.4949, 0.9924], ["O", 0.8315, 0.815, 0.6605], ["Si", 0.0786, 0.7848, 0.8288], ["Si", 0.3661, 0.9554, 0.9462], ["Al", 0.018, 0.0745, 0.7241], ["O", 0.2514, 0.215, 0.6711], ["O", 0.1044, 0.1699, 0.9854], ["O", 0.6993, 0.3472, 0.7119], ["Si", 0.4684, 0.615, 0.6238], ["O", 0.599, 0.9448, 0.8646], ["O", 0.981, 0.6034, 0.7536], ["Si", 0.6412, 0.2687, 0.5315], ["Si", 0.1187, 0.2449, 0.6653], ["O", 0.7767, 0.2256, 0.7732], ["Al", 0.0971, 0.2213, 0.4989], ["O", 0.0668, 0.0032, 0.5637], ["O", 0.2774, 0.0608, 0.6094], ["O", 0.0495, 0.199, 0.7039], ["O", 0.0375, 0.7007, 0.9469], ["O", 0.7446, 0.2098, 0.5021], ["O", 0.3948, 0.8869, 0.4658], ["Al", 0.8663, 0.1441, 0.8052], ["Al", 0.3404, 0.1096, 0.6538], ["O", 0.102, 0.3465, 0.8675], ["O", 0.145, 0.5928, 0.6976], ["O", 0.617, 0.8565, 0.6533], ["O", 0.4943, 0.6214, 0.5166], ["O", 0.1571, 0.0143, 0.7463], ["O", 0.3528, 0.0305, 0.697], ["Al", 0.9043, 0.1403, 0.903], ["O", 0.3735, 0.2145, 0.5616], ["Si", 0.6673, 0.9491, 0.822], ["O", 0.7994, 0.9981, 0.5186], ["Si", 0.1473, 0.6249, 0.5236], ["Al", 0.3211, 0.0643, 0.8276], ["O", 0.3013, 0.9096, 0.8337], ["Al", 0.359, 0.5797, 0.9051], ["O", 0.1031, 0.5647, 0.8817], ["Al", 0.7811, 0.4239, 0.9011], ["Si", 0.1235, 0.6669, 0.9123], ["Al", 0.2935, 0.479, 0.5843], ["O", 0.9072, 0.391, 0.7495], ["Al", 0.4988, 0.8659, 0.761], ["O", 0.7361, 0.8345, 0.8177], ["O", 0.5511, 0.5593, 0.8125], ["Al", 0.504, 0.6766, 0.837], ["O", 0.5777, 0.975, 0.785], ["Si", 0.5765, 0.7498, 0.6805], ["O", 0.3711, 0.4323, 0.5387], ["O", 0.8412, 0.7856, 0.7421], ["O", 0.6654, 0.2027, 0.6552], ["O", 0.7401, 0.7874, 0.4821], ["Si", 0.7081, 0.6605, 0.5834], ["O", 0.3158, 0.447, 0.6978], ["O", 0.9444, 0.1712, 0.8486], ["O", 0.4593, 0.7086, 0.6594], ["O", 0.1582, 0.5109, 0.5569], ["O", 0.1357, 0.774, 0.8766], ["O", 0.881, 0.9948, 0.8949], ["Al", 0.6334, 0.1211, 0.6149], ["O", 0.374, 0.6799, 0.8649], ["Si", 0.2992, 0.0159, 0.7394], ["O", 0.9201, 0.5886, 0.6808], ["Si", 0.3105, 0.3532, 0.938], ["O", 0.3449, 0.8841, 0.7508], ["O", 0.8649, 0.1331, 0.9589], ["O", 0.3756, 0.895, 0.9898], ["O", 0.1298, 0.4317, 0.7474], ["O", 0.6969, 0.9616, 0.9344], ["O", 0.0238, 0.7789, 0.7016], ["O", 0.2761, 0.6204, 0.5033], ["O", 0.7428, 0.7952, 0.5893], ["Si", 0.3894, 0.2922, 0.5229], ["Al", 0.8015, 0.4781, 0.5264], ["O", 0.0985, 0.2521, 0.551], ["Si", 0.6772, 0.5125, 0.8187], ["O", 0.0625, 0.9162, 0.8213], ["O", 0.4769, 0.0991, 0.6199], ["O", 0.2871, 0.2692, 0.4927], ["O", 0.569, 0.2046, 0.8152], ["O", 0.9779, 0.0977, 0.7752], ["Si", 0.3995, 0.4012, 0.6616], ["Al", 0.8739, 0.6947, 0.7814], ["Si", 0.8477, 0.1238, 0.5232], ["O", 0.0669, 0.3674, 0.4908], ["O", 0.1453, 0.1321, 0.4599], ["Al", 0.2882, 0.8055, 0.8726], ["O", 0.0559, 0.5974, 0.4894], ["O", 0.9129, 0.4705, 0.8861], ["O", 0.4848, 0.0148, 0.9353], ["O", 0.7725, 0.6225, 0.815], ["O", 0.0678, 0.1375, 0.9088], ["Al", 0.4713, 0.9198, 0.5107], ["Al", 0.5347, 0.3991, 0.9169], ["O", 0.2558, 0.2336, 0.9244], ["O", 0.6129, 0.1464, 0.8925], ["O", 0.4097, 0.1217, 0.8619], ["O", 0.3548, 0.6063, 0.5971], ["O", 0.5886, 0.1616, 0.7292], ["Si", 0.7305, 0.8781, 0.6281], ["O", 0.2357, 0.4021, 0.973], ["O", 0.5603, 0.7956, 0.7246], ["Si", 0.1804, 0.4586, 0.7019], ["Al", 0.7562, 0.2511, 0.9529], ["Al", 0.6191, 0.6465, 0.9238], ["Si", 0.3839, 0.0878, 0.5814], ["O", 0.5793, 0.8263, 0.5257], ["O", 0.632, 0.1851, 0.5681], ["O", 0.4103, 0.9957, 0.5477], ["O", 0.728, 0.6189, 0.5366], ["O", 0.6908, 0.4586, 0.862], ["O", 0.3212, 0.383, 0.6219], ["O", 0.6287, 0.6171, 0.4543], ["Al", 0.3073, 0.8086, 0.7934], ["O", 0.672, 0.6523, 0.682], ["O", 0.846, 0.4455, 0.4737], ["O", 0.4791, 0.3009, 0.6807], ["O", 0.6674, 0.3702, 0.9385], ["Si", 0.0209, 0.6426, 0.7052], ["O", 0.5787, 0.9989, 0.4813], ["Al", 0.0746, 0.8879, 0.534], ["Si", 0.1653, 0.1477, 0.9433], ["O", 0.502, 0.548, 0.92], ["O", 0.3451, 0.0857, 0.7772], ["O", 0.7466, 0.0586, 0.8135], ["Si", 0.0289, 0.4604, 0.863], ["Si", 0.8231, 0.8992, 0.9214], ["O", 0.0102, 0.4744, 0.8146], ["O", 0.6486, 0.1743, 0.9814], ["O", 0.4439, 0.3289, 0.9553], ["Al", 0.636, 0.1387, 0.7767], ["O", 0.5699, 0.7418, 0.9586], ["O", 0.4536, 0.7714, 0.8001], ["Al", 0.7558, 0.7315, 0.8541], ["Si", 0.5207, 0.2039, 0.8593], ["O", 0.6164, 0.6989, 0.8727], ["O", 0.6836, 0.3956, 0.5366], ["O", 0.8879, 0.1615, 0.5662], ["O", 0.9584, 0.725, 0.8236], ["O", 0.0581, 0.1944, 0.6272], ["O", 0.1767, 0.12, 0.8303], ["Al", 0.0877, 0.2055, 0.8603], ["O", 0.4131, 0.4703, 0.4648], ["O", 0.3328, 0.8705, 0.9132], ["O", 0.7918, 0.5909, 0.6113], ["Al", 0.6921, 0.9127, 0.5031], ["O", 0.8703, 0.8779, 0.9675], ["O", 0.1845, 0.7343, 0.8028], ["O", 0.5769, 0.6452, 0.5958], ["Al", 0.0317, 0.1394, 0.581], ["O", 0.0434, 0.9073, 0.4847], ["O", 0.7309, 0.0068, 0.6158], ["O", 0.4908, 0.4967, 0.6477], ["O", 0.7137, 0.4353, 0.7822], ["O", 0.8502, 0.3381, 0.9849], ["Al", 0.0978, 0.0349, 0.7963], ["O", 0.3204, 0.4396, 0.9018], ["O", 0.2507, 0.0374, 0.9539], ["O", 0.9235, 0.977, 0.7063], ["Al", 0.8002, 0.6392, 0.659], ["Si", 0.0103, 0.4663, 0.7671], ["O", 0.5189, 0.2756, 0.5072], ["O", 0.4979, 0.3278, 0.875], ["Si", 0.6067, 0.253, 0.6936], ["Si", 0.3932, 0.5419, 0.505], ["O", 0.2507, 0.6551, 0.9297], ["O", 0.9569, 0.145, 0.4928], ["O", 0.8117, 0.7815, 0.8985], ["Al", 0.6233, 0.6882, 0.5027], ["O", 0.9231, 0.4548, 0.5526], ["Si", 0.5953, 0.0171, 0.9062], ["O", 0.1237, 0.7485, 0.5425], ["O", 0.1118, 0.3849, 0.6697], ["Si", 0.7746, 0.352, 0.7515], ["Al", 0.0516, 0.3978, 0.5437], ["O", 0.8228, 0.2692, 0.9051], ["Si", 0.9004, 0.845, 0.7035], ["O", 0.7424, 0.5654, 0.9353]]}, "structure_after_r2scan": {"lattice_angstrom": [[11.782, 0.0, 0.0], [0.0, 11.782, 0.0], [0.0, 0.0, 33.535]], "sites_fractional": [["Ga", 0.0567, 0.9944, 0.4518], ["In", 0.2696, 0.2433, 0.433], ["Ga", 0.0113, 0.443, 0.4614], ["In", 0.2518, 0.7937, 0.4433], ["Ga", 0.5069, 0.9639, 0.4341], ["In", 0.7839, 0.2775, 0.4436], ["Ga", 0.5116, 0.5114, 0.4291], ["In", 0.7448, 0.7104, 0.4238], ["As", 0.118, 0.374, 0.3991], ["As", 0.4082, 0.1166, 0.3949], ["As", 0.1088, 0.8775, 0.3924], ["As", 0.3767, 0.6412, 0.3967], ["As", 0.6243, 0.3673, 0.3955], ["As", 0.8996, 0.1277, 0.4014], ["As", 0.6255, 0.8645, 0.3875], ["As", 0.9122, 0.6057, 0.3956], ["Ga", 0.0003, 0.2503, 0.3532], ["In", 0.2538, 0.0036, 0.352], ["Ga", 0.9936, 0.7435, 0.3502], ["In", 0.2489, 0.5047, 0.3538], ["Ga", 0.5084, 0.2511, 0.3503], ["In", 0.7619, 0.0145, 0.3531], ["Ga", 0.4947, 0.7476, 0.3491], ["In", 0.7568, 0.5018, 0.352], ["As", 0.1151, 0.125, 0.3074], ["As", 0.385, 0.375, 0.3074], ["As", 0.1151, 0.625, 0.3074], ["As", 0.385, 0.875, 0.3074], ["As", 0.6151, 0.125, 0.3074], ["As", 0.885, 0.375, 0.3074], ["As", 0.6151, 0.625, 0.3074], ["As", 0.885, 0.875, 0.3074], ["Ga", 0.0, 0.0, 0.2635], ["In", 0.25, 0.25, 0.2635], ["Ga", 0.0, 0.5, 0.2635], ["In", 0.25, 0.75, 0.2635], ["Ga", 0.5, 0.0, 0.2635], ["In", 0.75, 0.25, 0.2635], ["Ga", 0.5, 0.5, 0.2635], ["In", 0.75, 0.75, 0.2635], ["As", 0.1151, 0.375, 0.2196], ["As", 0.385, 0.125, 0.2196], ["As", 0.1151, 0.875, 0.2196], ["As", 0.385, 0.625, 0.2196], ["As", 0.6151, 0.375, 0.2196], ["As", 0.885, 0.125, 0.2196], ["As", 0.6151, 0.875, 0.2196], ["As", 0.885, 0.625, 0.2196], ["Ga", 0.0, 0.25, 0.1757], ["In", 0.25, 0.0, 0.1757], ["Ga", 0.0, 0.75, 0.1757], ["In", 0.25, 0.5, 0.1757], ["Ga", 0.5, 0.25, 0.1757], ["In", 0.75, 0.0, 0.1757], ["Ga", 0.5, 0.75, 0.1757], ["In", 0.75, 0.5, 0.1757], ["As", 0.1151, 0.125, 0.1317], ["As", 0.385, 0.375, 0.1317], ["As", 0.1151, 0.625, 0.1317], ["As", 0.385, 0.875, 0.1317], ["As", 0.6151, 0.125, 0.1317], ["As", 0.885, 0.375, 0.1317], ["As", 0.6151, 0.625, 0.1317], ["As", 0.885, 0.875, 0.1317], ["Ga", 0.0023, 0.9936, 0.0905], ["In", 0.24, 0.266, 0.0855], ["Ga", 0.9958, 0.5041, 0.0877], ["In", 0.2481, 0.7486, 0.0876], ["Ga", 0.5013, 0.0029, 0.0884], ["In", 0.7433, 0.2574, 0.088], ["Ga", 0.4979, 0.5005, 0.0874], ["In", 0.7494, 0.7506, 0.0866], ["As", 0.0869, 0.3765, 0.0417], ["As", 0.3944, 0.1397, 0.0457], ["As", 0.0949, 0.8588, 0.0423], ["As", 0.3856, 0.6283, 0.0428], ["As", 0.6146, 0.3839, 0.0409], ["As", 0.8765, 0.1107, 0.0532], ["As", 0.6212, 0.8848, 0.0442], ["As", 0.8786, 0.6227, 0.0393], ["Ga", 0.9667, 0.2118, 0.0004], ["In", 0.2472, 0.9975, 0.0214], ["Ga", 0.9688, 0.7489, 0.9901], ["In", 0.2302, 0.5118, 0.0055], ["Ga", 0.5332, 0.2316, 0.9988], ["In", 0.7603, 0.0028, 0.9979], ["Ga", 0.4995, 0.7662, 0.0041], ["In", 0.7705, 0.4762, 0.993], ["O", 0.8329, 0.773, 0.6612], ["Si", 0.0849, 0.7492, 0.8326], ["Si", 0.3679, 0.9243, 0.948], ["Al", 0.0196, 0.031, 0.7254], ["O", 0.2547, 0.173, 0.672], ["O", 0.1084, 0.1417, 0.9863], ["O", 0.7028, 0.311, 0.7129], ["Si", 0.4715, 0.5732, 0.6247], ["O", 0.5978, 0.9157, 0.8641], ["O", 0.9862, 0.5672, 0.7547], ["Si", 0.6542, 0.2263, 0.5303], ["Si", 0.1215, 0.2014, 0.6664], ["O", 0.7789, 0.1938, 0.7749], ["Al", 0.1176, 0.1826, 0.4991], ["O", 0.0771, 0.9612, 0.5636], ["O", 0.283, 0.022, 0.6099], ["O", 0.0531, 0.1548, 0.7049], ["O", 0.0356, 0.6703, 0.9485], ["O", 0.76, 0.1717, 0.5004], ["O", 0.3968, 0.8779, 0.4649], ["Al", 0.8681, 0.11, 0.8062], ["Al", 0.3434, 0.0674, 0.655], ["O", 0.1079, 0.3154, 0.8687], ["O", 0.1448, 0.5495, 0.6967], ["O", 0.6195, 0.8196, 0.6572], ["O", 0.508, 0.5761, 0.516], ["O", 0.1571, 0.9717, 0.7483], ["O", 0.35, 0.9846, 0.6975], ["Al", 0.9106, 0.1127, 0.9041], ["O", 0.3837, 0.175, 0.5627], ["Si", 0.6685, 0.9149, 0.8222], ["O", 0.8104, 0.9581, 0.5165], ["Si", 0.1585, 0.5811, 0.527], ["Al", 0.3225, 0.0345, 0.8277], ["O", 0.3076, 0.8795, 0.8374], ["Al", 0.3612, 0.5447, 0.9098], ["O", 0.1102, 0.5347, 0.8826], ["Al", 0.7886, 0.3947, 0.9014], ["Si", 0.1248, 0.6328, 0.9155], ["Al", 0.3011, 0.4345, 0.585], ["O", 0.9096, 0.3566, 0.7509], ["Al", 0.5019, 0.8243, 0.763], ["O", 0.739, 0.8012, 0.819], ["O", 0.5543, 0.5282, 0.8146], ["Al", 0.5037, 0.6407, 0.841], ["O", 0.5809, 0.9366, 0.7844], ["Si", 0.5771, 0.7086, 0.6822], ["O", 0.3844, 0.3906, 0.5397], ["O", 0.8457, 0.7469, 0.7434], ["O", 0.6713, 0.1724, 0.6538], ["O", 0.7492, 0.7524, 0.4826], ["Si", 0.7098, 0.6201, 0.5841], ["O", 0.3166, 0.4043, 0.6987], ["O", 0.9503, 0.1411, 0.848], ["O", 0.4623, 0.6702, 0.659], ["O", 0.1651, 0.4643, 0.5586], ["O", 0.1431, 0.741, 0.8808], ["O", 0.8824, 0.9695, 0.8947], ["Al", 0.6395, 0.0844, 0.6151], ["O", 0.3732, 0.646, 0.8696], ["Si", 0.2992, 0.974, 0.7406], ["O", 0.9196, 0.5474, 0.6825], ["Si", 0.3285, 0.3163, 0.9433], ["O", 0.3475, 0.8448, 0.7536], ["O", 0.8749, 0.1113, 0.9595], ["O", 0.3842, 0.8808, 0.9933], ["O", 0.1316, 0.3924, 0.7483], ["O", 0.6972, 0.9388, 0.9335], ["O", 0.0262, 0.7376, 0.7012], ["O", 0.2871, 0.5777, 0.5086], ["O", 0.7361, 0.7561, 0.5911], ["Si", 0.4009, 0.2518, 0.5241], ["Al", 0.8091, 0.4439, 0.5268], ["O", 0.1099, 0.2096, 0.5515], ["Si", 0.6808, 0.4816, 0.8194], ["O", 0.0692, 0.881, 0.8253], ["O", 0.4835, 0.0598, 0.621], ["O", 0.2942, 0.2325, 0.4949], ["O", 0.5653, 0.1694, 0.813], ["O", 0.9752, 0.054, 0.7759], ["Si", 0.4025, 0.3593, 0.6631], ["Al", 0.88, 0.6596, 0.7835], ["Si", 0.8626, 0.0821, 0.5204], ["O", 0.0715, 0.3248, 0.4921], ["O", 0.1617, 0.1097, 0.4557], ["Al", 0.2942, 0.7769, 0.8762], ["O", 0.0685, 0.5593, 0.4918], ["O", 0.9201, 0.444, 0.8877], ["O", 0.4809, 0.9852, 0.932], ["O", 0.7763, 0.5907, 0.8168], ["O", 0.0735, 0.1089, 0.9089], ["Al", 0.4777, 0.8918, 0.5099], ["Al", 0.5464, 0.3671, 0.9139], ["O", 0.2598, 0.2059, 0.9286], ["O", 0.611, 0.1197, 0.8904], ["O", 0.4057, 0.1, 0.8614], ["O", 0.3586, 0.5632, 0.5978], ["O", 0.6002, 0.1195, 0.7279], ["Si", 0.7303, 0.8382, 0.6302], ["O", 0.2898, 0.3601, 0.9859], ["O", 0.5558, 0.7464, 0.7269], ["Si", 0.1812, 0.4163, 0.7026], ["Al", 0.7667, 0.2275, 0.9531], ["Al", 0.6202, 0.6179, 0.9266], ["Si", 0.3911, 0.0488, 0.5827], ["O", 0.5807, 0.7911, 0.523], ["O", 0.6428, 0.1439, 0.5674], ["O", 0.4148, 0.9569, 0.5489], ["O", 0.7331, 0.5824, 0.537], ["O", 0.6974, 0.4255, 0.8623], ["O", 0.3271, 0.339, 0.6228], ["O", 0.6242, 0.6004, 0.4511], ["Al", 0.3124, 0.7753, 0.7976], ["O", 0.6731, 0.6117, 0.6817], ["O", 0.8541, 0.4213, 0.4736], ["O", 0.4836, 0.2605, 0.6823], ["O", 0.6769, 0.3431, 0.9369], ["Si", 0.0224, 0.6017, 0.7057], ["O", 0.5876, 0.9709, 0.4825], ["Al", 0.1112, 0.8473, 0.5364], ["Si", 0.1684, 0.1173, 0.9443], ["O", 0.507, 0.5145, 0.9209], ["O", 0.3462, 0.0483, 0.777], ["O", 0.7468, 0.0251, 0.813], ["Si", 0.0352, 0.4295, 0.8643], ["Si", 0.8226, 0.8754, 0.9214], ["O", 0.0147, 0.4401, 0.8158], ["O", 0.6597, 0.1518, 0.9815], ["O", 0.4647, 0.2833, 0.9504], ["Al", 0.6395, 0.1024, 0.7766], ["O", 0.5693, 0.7139, 0.9606], ["O", 0.4572, 0.7374, 0.8042], ["Al", 0.7559, 0.7, 0.8562], ["Si", 0.5193, 0.1777, 0.8574], ["O", 0.6175, 0.6677, 0.8751], ["O", 0.6937, 0.355, 0.5343], ["O", 0.9005, 0.1225, 0.5634], ["O", 0.9659, 0.6891, 0.8254], ["O", 0.0623, 0.1513, 0.6277], ["O", 0.1778, 0.0874, 0.8298], ["Al", 0.0926, 0.175, 0.8604], ["O", 0.4126, 0.4364, 0.4637], ["O", 0.3353, 0.8223, 0.9205], ["O", 0.7965, 0.5528, 0.6115], ["Al", 0.6975, 0.8775, 0.5027], ["O", 0.872, 0.8575, 0.9673], ["O", 0.1916, 0.6995, 0.8071], ["O", 0.5793, 0.5984, 0.5959], ["Al", 0.0412, 0.0977, 0.581], ["O", 0.1288, 0.8727, 0.4852], ["O", 0.7326, 0.967, 0.6176], ["O", 0.4925, 0.4565, 0.6496], ["O", 0.7149, 0.4062, 0.782], ["O", 0.8597, 0.3215, 0.9823], ["Al", 0.0967, 0.9979, 0.7982], ["O", 0.3199, 0.4062, 0.9081], ["O", 0.25, 0.0039, 0.9525], ["O", 0.9262, 0.9359, 0.7057], ["Al", 0.8023, 0.5995, 0.6596], ["Si", 0.0136, 0.4308, 0.7685], ["O", 0.5288, 0.2329, 0.5068], ["O", 0.5014, 0.3051, 0.8709], ["Si", 0.6134, 0.2156, 0.6936], ["Si", 0.4025, 0.501, 0.5062], ["O", 0.2463, 0.6065, 0.938], ["O", 0.9799, 0.0888, 0.492], ["O", 0.8135, 0.7568, 0.8989], ["Al", 0.6305, 0.6538, 0.502], ["O", 0.9301, 0.4154, 0.5526], ["Si", 0.595, 0.9909, 0.9052], ["O", 0.1361, 0.7047, 0.5464], ["O", 0.1132, 0.3411, 0.6706], ["Si", 0.7766, 0.3188, 0.7529], ["Al", 0.057, 0.3536, 0.5452], ["O", 0.8301, 0.2407, 0.9041], ["Si", 0.9032, 0.8038, 0.704], ["O", 0.7468, 0.5413, 0.9356]]}, "definitions": "The barrier for holes is the channel's valence edge less the insulator's, and that for electrons is the insulator's conduction edge less the channel's. By our own rule, the glass's valence edge passes over one filled level for every 20 anions, which in oxides usually puts it 0.2 to 0.7 eV under the highest, and with nitrogen can put it further. Its conduction edge passes over up to as many empty levels that are spread over fewer than ten atoms.", "run_times": ["r²SCAN and HSE06 on the channel's crystal in our DFT code (8 atoms): 279 s on 16 vCPUs (AMD EPYC).", "melt, quench and vibrations of the glass with PET-MAD, 6 runs (121 atoms): 1,973 to 2,787 s each on 4 vCPUs (AMD EPYC).", "r²SCAN relaxation of the glass in our DFT code, 6 runs (121 atoms): 88 to 274 s each on 16 vCPUs (AMD EPYC).", "levels of the glass in our DFT code, once with HSE06 and twice with dielectric-dependent PBE0, 6 runs (121 atoms): 221 to 248 s each on 16 vCPUs (AMD EPYC).", "melt and quench of the insulator on the channel with PET-MAD, 10 runs (265 atoms): 901 to 1,931 s each on 16 vCPUs (AMD EPYC, Intel Xeon).", "r²SCAN relaxation of the stack in our DFT code, 10 runs (265 atoms): 220 to 509 s each on 16 vCPUs (AMD EPYC, Intel Xeon)."]}